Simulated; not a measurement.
{"formula": "TiV5W6", "space_group": "Immm", "property": "Bader charges", "method": {"name": "r²SCAN, with Bader's analysis of the density", "program": "our DFT code", "known_error": "In our tests on over 100 crystals, our DFT code's and VASP's mean charges of an element differed by 0.01 e in the median, and by about 0.3 e at most, in perchlorates, where our DFT code's match a calculation with all the electrons."}, "notes": ["Sites are numbered by element in the order of the structure's list, and are given only where an element's atoms differ by 0.05 e or more.", "A Bader charge is not an oxidation state: in a salt it's usually smaller, and in an alloy it also counts how the atoms share the space.", "Our own script averages the atoms' charges, and gives any maximum of the density on a bond between two like atoms of a non-metal or metalloid to those atoms.", "Electrons between the atoms, as in an electride, count as an atom's unless the density has a maximum there.", "The values leave out spin–orbit coupling."], "values": {"mean_charges_e": {"Ti": 1.16, "V": 0.73, "W": -0.8}, "charges_of_unlike_sites_e": {"W1": -0.84, "W2": -0.78}, "mean_basin_volumes_Å3": {"Ti": 9.4, "V": 10.3, "W": 19.2}}, "structure": {"cell": {"a": 4.352, "b": 6.17, "c": 13.087}, "sites": [["Ti", "2a", 0, 0, 0], ["V", "2d", 0.5, 0, 0.5], ["V", "4i", 0, 0, 0.3328], ["V", "4j", 0.5, 0, 0.1656], ["W", "4h", 0, 0.2441, 0.5], ["W", "8l", 0, 0.2528, 0.1689]], "relaxed_in": "r²SCAN", "starting_structure": "a calculated one from the Alexandria database"}, "ground_state": {"method": "r²SCAN", "program": "our DFT code", "energy_above_hull_meV_per_atom": 44, "magnetic_order": "none"}, "run_times": {"this_property": ["Our DFT code, r²SCAN single point with Bader charges (12 atoms, 480 k-points): 54 s on 4 vCPUs (AMD EPYC)."]}}